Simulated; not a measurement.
{"layers_of": "N(CH3)3", "formula": "C3H9N", "series": "Only the coverage changes.", "face": "Pt(111)", "about": "Part of a network of reactions for the thermal atomic layer deposition of Pt on itself. The slab was cut from the crystal at rev-vdW-DF2's lattice (a = 3.954 Å), and is 6.8 Å thick, with its lowest 50% of atoms held. In rev-vdW-DF2's tests of this slab with Cl, CO and an adatom, a finer k-mesh than the energies' moved an energy of adsorption by up to 0.02 eV (1.5%), a wider cell (where the site was the same) by 0.03 eV (1.7%), and more held layers by 0.04 eV (2.7%), where the percentages are of those energies' mean size.", "method": "Plane-wave PAW DFT in our DFT code. rev-vdW-DF2 made the structures and vibrations, from starts that learned potentials proposed, and r²SCAN+rVV10, optB88-vdW and RPBE are single points on those structures. optB88-vdW is close kin to rev-vdW-DF2, so their agreement shows little. RPBE has no dispersion, so it binds large fragments too weakly, to the slab and to each other. A star marks what is adsorbed. Energies are electronic, with no zero-point energy unless they say so. PET-MAD ran with D3 dispersion. The slab is Pt76, with its lowest 38 atoms held, in a cell of 1.29 nm² by 25 Å, with a dipole correction. Its k-mesh is 2×2 shifted for structures and 3×3 shifted for energies, which are extrapolated from a Gaussian smearing of 0.2 eV. Each energy had a search for lower electronic states. rev-vdW-DF2's also tested for a magnet, and the other methods have spin only where it found one. Each layer is the lowest that was found with every copy whole and touching the slab, and with no atom of the slab over about 1.8 Å from its site. It has to repeat with the cell, so an order that doesn't fit is missed. Copies may not come within bonding distance, of about 1.25 single bonds, except by metal, Si or B atoms, or as bare P. Nothing here tests a layer against breaking up, or against a compound of the film.", "known_errors": ["Against 9 binding energies of H, O and small molecules on Ru, Rh and Ir, derived from measurements, the mean absolute error was 0.33 eV (29% of the mean size) in rev-vdW-DF2, 0.49 (43%) in r²SCAN+rVV10, 0.33 (29%) in optB88-vdW and 0.29 (25%) in RPBE. In rev-vdW-DF2, all of them were too strong. RPBE's error is mostly that of NH₃ and two alkanes, which it binds too weakly or not at all. In rev-vdW-DF2, 7 differences between them of over 0.2 eV (0.61 on average) were 25% off, and 100% had the right sign. So rev-vdW-DF2 missed our pass mark (0.2 eV and 25%, with differences under 50% off and 85% right in sign). Trends between faces are barely tested. No measured case had a halogen, a precursor or a large ligand, or was on Mo or a compound.", "Against the 7 densest layers seen in vacuum on Ru and Rh, the mean absolute error was 0.10 of a layer (17% of the mean size) in rev-vdW-DF2, 0.14 (23%) in r²SCAN+rVV10, 0.10 (17%) in optB88-vdW and 0.08 (14%) in RPBE. Ours end where one more molecule binds by under 30 kT, partly at assumed temperatures, and Cl's and Br's were 56% and 31% too dense in rev-vdW-DF2, though slow sticking may limit the measured ones. Against 2 measured falls of binding with coverage on Ru, the mean absolute error was 0.18 eV (41% of the mean size) in rev-vdW-DF2, 0.15 (34%) in r²SCAN+rVV10, 0.18 (40%) in optB88-vdW and 0.07 (16%) in RPBE. So rev-vdW-DF2 met our pass mark (20% in the layers, and 0.2 eV and 50% in the falls). No measured case was of a large ligand, or on Mo or a compound.", "For 42 random fragments and faces, a search twice as long from another seed differed by 0.010 eV a copy on average over 216 counts (4% of their mean change with coverage), and 0.24 at worst, where no atom of the slab had moved by over 0.8 Å. Where one had, it was 0.037 eV a copy on average over 69 counts (11% of their mean change with coverage), and 0.23 at worst.", "In 54 random cases with no spin in the narrower cells, VASP's r²SCAN+rVV10 gave the changes in a copy's mean energy with coverage within 0.011 eV of this program's on average (2.4% of their mean size), and 0.05 eV at worst."], "search": "At each count the learned potential PET-MAD began 64 to 96 relaxations, of ordered and random arrangements and of changes to the lowest. Another learned potential also ranked the lowest, with short anneals. DFT relaxed up to 4 of each count, and a lower one may exist.", "reaction": "N(CH3)3(g) → N(CH3)3*", "how_to_read": "A further copy's energy is the mean for those added since the row before. Structures have z from the clean slab's highest atom, and leave out H. Distances between copies leave out H.", "clean_face_in_rev-vdW-DF2": {"sides_Å": [[12.19, 0.0], [-6.09, 10.55]], "repeats_of_its_smallest_cell": 19, "work_function_eV": 5.95, "highest_atoms_Å": "Pt -1.60 6.85 -2.30; Pt -1.92 9.63 -2.30; Pt 1.61 0.18 -2.30; Pt 1.29 2.96 -2.30; Pt 0.96 5.74 -2.30; Pt 0.64 8.51 -2.30; Pt 3.85 1.85 -2.30; Pt 3.53 4.63 -2.30; Pt 3.21 7.40 -2.30; Pt 2.89 10.18 -2.30; Pt 6.42 0.74 -2.30; Pt 6.10 3.52 -2.30; Pt 5.78 6.29 -2.30; Pt 5.45 9.07 -2.30; Pt 8.66 2.40 -2.30; Pt 8.34 5.18 -2.30; Pt -4.17 7.96 -2.30; Pt 11.23 1.29 -2.30; Pt -1.28 4.07 -2.30; Pt -3.20 6.67 0.00; Pt -3.52 9.45 0.00; Pt 0.01 0.00 0.00; Pt -0.31 2.78 0.00; Pt -0.63 5.56 0.00; Pt -0.96 8.34 0.00; Pt 2.25 1.67 0.00; Pt 1.93 4.45 0.00; Pt 1.61 7.23 0.00; Pt 1.29 10.01 0.00; Pt 4.82 0.56 0.00; Pt 4.50 3.34 0.00; Pt 4.18 6.12 0.00; Pt 3.86 8.89 0.00; Pt 7.06 2.23 0.00; Pt 6.74 5.01 0.00; Pt 6.42 7.78 0.00; Pt 9.63 1.12 0.00; Pt 9.31 3.89 0.00"}, "layers": [{"copies": 1, "per_nm²": 0.8, "each_further_copy_eV": {"rev-vdW-DF2": -1.42, "r²SCAN+rVV10": -1.71, "optB88-vdW": -1.48, "RPBE": -0.16, "range": "1.55 eV, 130% of their mean size (0.29 eV without RPBE)", "signs": "agree"}, "in_rev-vdW-DF2": {"copies_by_their_bonds": {"N to 1 Pt": 1}, "bonds_to_the_slab_Å": {"N–Pt": "2.22"}, "mean_bader_charge_e": 0.27, "work_function_eV": 4.79, "largest_move_of_a_slab_atom_Å": 0.18, "structure_Å": "C 3.95 -0.92 2.92; N 2.57 -1.11 2.40; C 2.05 -2.40 2.93; C 1.72 -0.01 2.93"}}, {"copies": 2, "per_nm²": 1.6, "each_further_copy_eV": {"rev-vdW-DF2": -1.12, "r²SCAN+rVV10": -1.4, "optB88-vdW": -1.2, "RPBE": 0.16, "range": "1.56 eV, 161% of their mean size (0.28 eV without RPBE)", "signs": "differ, but only by RPBE's"}, "mean_of_all_copies_eV": {"rev-vdW-DF2": -1.27, "r²SCAN+rVV10": -1.55, "optB88-vdW": -1.34, "RPBE": 0.0}, "in_rev-vdW-DF2": {"copies_by_their_bonds": {"N to 1 Pt": 2}, "bonds_to_the_slab_Å": {"N–Pt": "2.25"}, "to_the_nearest_other_copy_Å": "4.22", "mean_bader_charge_e": 0.22, "work_function_eV": 4.03, "largest_move_of_a_slab_atom_Å": 0.18, "structure_Å": "C -2.24 9.89 2.95; N -3.53 9.37 2.42; C -3.73 7.99 2.93; C -4.63 10.21 2.95; C 2.97 3.60 2.95; N 1.94 4.52 2.42; C 0.62 4.11 2.95; C 2.24 5.88 2.92"}}, {"copies": 3, "per_nm²": 2.3, "each_further_copy_eV": {"rev-vdW-DF2": -0.91, "r²SCAN+rVV10": -1.17, "optB88-vdW": -1.03, "RPBE": 0.41, "range": "1.58 eV, 180% of their mean size (0.26 eV without RPBE)", "signs": "differ, but only by RPBE's"}, "mean_of_all_copies_eV": {"rev-vdW-DF2": -1.15, "r²SCAN+rVV10": -1.43, "optB88-vdW": -1.23, "RPBE": 0.14}, "in_rev-vdW-DF2": {"copies_by_their_bonds": {"N to 1 Pt": 3}, "bonds_to_the_slab_Å": {"N–Pt": "2.29"}, "to_the_nearest_other_copy_Å": "3.74", "mean_bader_charge_e": 0.18, "work_function_eV": 3.53, "largest_move_of_a_slab_atom_Å": 0.17, "structure_Å": "C 6.38 6.23 2.93; N 6.50 7.62 2.45; C 7.77 8.19 2.96; C 5.37 8.40 3.00; C -0.05 10.78 2.93; N 1.11 10.00 2.45; C 0.99 8.61 2.96; C 2.34 10.60 3.01; C -0.34 1.56 3.01; N -0.22 2.92 2.45; C 1.05 3.52 2.93; C -1.34 3.75 2.96"}}, {"copies": 4, "per_nm²": 3.1, "each_further_copy_eV": {"rev-vdW-DF2": -0.36, "r²SCAN+rVV10": -0.52, "optB88-vdW": -0.53, "RPBE": 1.17, "range": "1.70 eV, 264% of their mean size (0.17 eV without RPBE)", "signs": "differ, but only by RPBE's"}, "mean_of_all_copies_eV": {"rev-vdW-DF2": -0.95, "r²SCAN+rVV10": -1.2, "optB88-vdW": -1.06, "RPBE": 0.4}, "in_rev-vdW-DF2": {"copies_by_their_bonds": {"N to 1 Pt": 4}, "bonds_to_the_slab_Å": {"N–Pt": "2.31 to 2.40"}, "to_the_nearest_other_copy_Å": "3.69 to 3.83", "mean_bader_charge_e": 0.13, "work_function_eV": 3.29, "largest_move_of_a_slab_atom_Å": 0.17, "structure_Å": "C -0.07 10.25 2.98; N 1.29 10.00 2.47; C 1.75 8.69 2.98; C 2.19 11.05 2.97; C -4.36 10.11 2.91; N -5.76 10.33 2.53; C -6.21 11.60 3.13; C -6.56 9.21 3.05; C 0.33 5.13 3.13; N -0.99 5.38 2.53; C -1.56 6.64 3.05; C -1.90 4.28 2.91; C 3.65 2.71 3.13; N 4.52 3.73 2.53; C 5.89 3.59 3.05; C 4.01 5.06 2.91"}}], "denser_layers": "With 5 copies PET-MAD's relaxations left no such layer: a copy rose out of contact with the slab (32 starts). DFT didn't try that count. So the last row is where the search ended, and a real layer may saturate before or after it.", "whether_the_methods_agree_on_further_copies": {"margin_eV": 0.05, "on_each_member's_sign": {"agree": 1, "disagree": 3}, "on_each_pair's_order": {"agree": 6, "disagree": 0}}, "run_times": ["a search for a fragment's layers with the learned potential PET-MAD (141 atoms): 1,302 s on 16 vCPUs (AMD EPYC).", "anneals by molecular dynamics, and relaxations with a learned potential, and not DFT, 4 runs (89 to 128 atoms): 29 to 111 s each on one shared H100.", "relaxations with a learned potential, and not DFT, 4 runs (89 to 128 atoms): 1 to 2 s each on one shared H100.", "rev-vdW-DF2 relaxation of a slab in our DFT code, 16 runs (76 to 128 atoms): 85 to 507 s each on 16 vCPUs (AMD EPYC, Intel Xeon).", "rev-vdW-DF2 single point on a slab in our DFT code, with a search for lower electronic states, 6 runs (76 to 128 atoms): 26 to 1,053 s each on 16 vCPUs (AMD EPYC, Intel Xeon).", "r²SCAN+rVV10 single point on a slab in our DFT code, with a search for lower electronic states, 5 runs (76 to 128 atoms): 201 to 390 s each on 16 vCPUs (AMD EPYC, Intel Xeon).", "optB88-vdW single point on a slab in our DFT code, with a search for lower electronic states, 5 runs (76 to 128 atoms): 106 to 181 s each on 16 vCPUs (AMD EPYC, Intel Xeon).", "RPBE single point on a slab in our DFT code, with a search for lower electronic states, 5 runs (76 to 128 atoms): 64 to 200 s each on 16 vCPUs (AMD EPYC, Intel Xeon)."]}